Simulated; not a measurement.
{"formula": "MgTe2O5", "space_group": "Pbcn", "property": "relaxed structure and ground state", "method": {"name": "r²SCAN0", "program": "dft", "in_general": "The crystal is relaxed with density functional theory in a plane-wave PAW code, using r²SCAN0, a hybrid of r²SCAN with a quarter of exact exchange, with spin. DFT starts from a learned potential's guess (PET-MAD or PET-OMat) where that lies near the starting structure, and from the starting structure too where the guess goes far. A few collinear magnetic orders are tried wherever a moment survives, and the relaxation keeps the starting symmetry unless such an order lowers it. All this is at 0 K, for perfectly ordered crystals, without zero-point energy, spin–orbit coupling, a Hubbard U or long-range dispersion forces. Here r²SCAN relaxes each crystal first and searches its magnetic orders. r²SCAN0 then relaxes it again on a coarser k-mesh, and its energy is corrected to the usual mesh by the change that r²SCAN shows between the two. In HSE06, where we tested it, that leaves an error of about 2 meV per atom in an insulator, and up to 20 in a metal. Where both functionals give a crystal no moments and a gap of over 0.15 eV, and r²SCAN shows that the coarser mesh displaces its structure, that is corrected in the same way.", "caveats": ["r²SCAN0 is meant for wide gaps. In our tests, those that it put under 5 eV were 0.8 eV too wide on average."]}, "values": {"volume_Å3_per_atom": 14.31, "density_g_per_cm3": 5.21, "formation_energy_eV_per_atom": -1.563, "band_gap_eV": 4.35, "least_direct_gap_eV": 4.35, "magnetic_order": "none"}, "structure": {"cell": {"a": 7.246, "b": 10.64, "c": 5.941}, "sites": [["Mg", "4c", 0, 0.0575, 0.25], ["Te", "8d", 0.1342, 0.3455, 0.0098], ["O", "4c", 0, 0.4352, 0.25], ["O", "8d", 0.1504, 0.0656, 0.5505], ["O", "8d", 0.1887, 0.2067, 0.1847]], "relaxed_in": "r²SCAN0", "starting_structure": "a measured one from the Crystallography Open Database", "before_relaxation": {"space_group": "Pbcn", "cell": {"a": 7.239, "b": 10.658, "c": 5.988}, "sites": [["Mg", "4c", 0, 0.0567, 0.25], ["Te", "8d", 0.1334, 0.3454, 0.01], ["O", "4c", 0, 0.4375, 0.25], ["O", "8d", 0.1494, 0.0658, 0.5487], ["O", "8d", 0.1906, 0.2054, 0.1816]]}}, "measured": ["Measured at 295 K: a = 7.239 Å, b = 10.658 Å and c = 5.988 Å (Weil, Acta Crystallographica E, 2005; COD 2207243). The relaxed volume is 0.9% smaller. In the measured cell, the relaxed fractional coordinates put every atom within 0.03 Å of its measured place."], "notes_on_the_results": {"notes": ["Relaxed MgTe₂O₅: space group Pbcn, 32 atoms in the primitive cell, 14.31 Å³ per atom, 5.21 g/cm³", "Neighbours: Mg has 6 O (2 at 2.08, 2 at 2.09 and 2 at 2.13 Å) [MgO₆ octahedron, angles 78 to 104°]. Te has 4 O (3 at 1.84 to 1.97 and 1 at 2.38 Å) [TeO₃ trigonal pyramid]. O1 has 2 Te at 1.97 Å (122° apart). O2 has 1 Te at 1.84 Å and 2 Mg at 2.08 and 2.09 Å. O3 has 2 Te at 1.85 and 2.38 Å and 1 Mg at 2.13 Å. The shortest Mg–Mg distance is 3.21 Å.", "Formation energy: −1.563 eV per atom, from hcp Mg (space group P6_3/mmc), trigonal Te (space group P3_121) and O₂ molecules.", "Magnetism: no moments.", "r²SCAN had relaxed the crystal to 14.59 Å³ per atom.", "Band gap (r²SCAN0): 4.35 eV, direct, at Γ. On this structure r²SCAN's gap is 2.79 eV, and direct. r²SCAN0 is meant for wide gaps. In our tests, those that it put under 5 eV were 0.8 eV too wide on average."]}, "run_times": {"this_calculation": ["The learned potential PET-MAD, first guess at the structure, which DFT may not use (32 atoms): 9 s on 4 vCPUs (AMD EPYC).", "r²SCAN single point, 2 runs (32 atoms): 13 s (18 k-points) and 31 s (24 k-points, spin-polarised) on 4 vCPUs (AMD EPYC).", "r²SCAN single point, 2 runs (32 atoms): 8 s (80 k-points) and 9 s (90 k-points) on 16 vCPUs (AMD EPYC).", "r²SCAN relaxation (32 atoms, 24 k-points, 7 steps): 25 s on 16 vCPUs (Intel Xeon).", "r²SCAN0 relaxation (32 atoms, 18 k-points, 8 steps): 2.6 min on 16 vCPUs (Intel Xeon).", "r²SCAN single point with band energies (32 atoms, 24 k-points, bands at 57 k-points): 11 s on 16 vCPUs (AMD EPYC).", "r²SCAN single point with band energies (32 atoms, 24 k-points, bands at 4 k-points): 26 s on 4 vCPUs (AMD EPYC).", "r²SCAN0 single point with band energies (32 atoms, 24 k-points, bands at 1 k-point): 46 s on 16 vCPUs (AMD EPYC).", "Together these used 74 vCPU-minutes."]}}